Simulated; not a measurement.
{"formula": "Zr5CSb3", "space_group": "P6_3/mcm", "property": "electron–phonon coupling and superconductivity", "method": {"name": "Harmonic phonons and their coupling to the electrons by linear response in r²SCAN, without spin–orbit coupling, and then the isotropic Eliashberg equations, with an assumed μ* of 0.13, the conventional value (arXiv:cond-mat/9604124), which we take at the phonons' root mean square energy", "program": "dft", "known_error": "In our tests on 39 superconductors it gave 0.3 to 5.5 times the measured transition temperature, and typically 1.3 times, on 20 its λ was typically 1.5 times the value inferred from experiment, and a few metals that hardly superconduct, or don't, got transitions of up to 12 K."}, "notes": ["The mesh of phonons stands for a supercell 12 Å wide. The electrons' smearing of 0.4 eV, with which the phonons were calculated, can hide a weak charge-density wave. For the sums over the Fermi surface, the phonons and their coupling were interpolated onto a much denser mesh.", "Our own script gets the gap at 0 K, which is Δ and not 2Δ, from the isotropic transition by Mitrović's fit, the coherence length from that gap, and the penetration depth from λ and the plasma energy, as means over directions for a crystal without defects."], "values": {"electron_phonon_coupling_lambda": 0.7, "lambda_by_the_element_that_moves": {"Zr": 0.39, "C": 0.07, "Sb": 0.24}, "three_lowest_branches_share_of_lambda_percent": 8, "most_strongly_coupled_share_of_the_zone_that_gives_half_of_lambda_percent": 46, "superconducting_temperature_K": 4.9, "superconducting_temperature_at_other_mu_star_K": {"0.10": 6.7, "0.16": 3.5}, "superconducting_temperature_anisotropic_K": 5.6, "superconducting_temperature_by_mcmillans_formula_K": 5.5, "superconducting_temperature_by_allen_and_dynes_formula_K": 5.7, "superconducting_gap_meV": 0.77, "gap_spread_percent": 50, "london_penetration_depth_nm": 120, "coherence_length_nm": 38, "sommerfeld_coefficient_with_phonon_enhancement_mJ_per_K2_per_mol_of_formula_units": 24, "states_of_both_spins_at_fermi_level_per_eV_per_atom": 0.66, "plasma_energy_eV": 2.2, "root_mean_square_fermi_speed_1e6_m_per_s": 0.24, "coupling_weighted_logarithmic_mean_phonon_energy_meV": 17, "coupling_weighted_root_mean_square_phonon_energy_meV": 24, "lambda_times_mean_square_phonon_energy_meV2": 420, "phonon_energy_below_which_half_of_lambda_lies_meV": 15, "highest_phonon_energy_meV": 75}, "structure": {"cell": {"a": 8.406, "c": 5.871}, "sites": [["Zr", "4d", "1/3", "2/3", 0], ["Zr", "6g", 0.2202, 0, 0.25], ["C", "2b", 0, 0, 0], ["Sb", "6g", 0.5958, 0, 0.25]], "relaxed_in": "r²SCAN", "starting_structure": "a calculated one from the Materials Project"}, "ground_state": {"method": "r²SCAN", "program": "dft", "energy_above_hull_meV_per_atom": 0, "magnetic_order": "none"}, "notes_on_the_results": {"notes": ["The anisotropic transition temperature is from equations that let the gap vary over the Fermi surface, and follow the density of states away from the Fermi level. At a quarter of that temperature, the middle 90% of the states at the Fermi level have gaps of 0.60 to 1.03 meV, a spread of 50% of their mean.", "With an eighth of the points on the mesh for the Fermi surface, λ comes out within 1%, and the transition within 0.1 K. The full mesh's density of states is within 3% of the converged one. The phonons' own mesh wasn't refined."]}, "run_times": {"this_property": ["r²SCAN single point (18 atoms, 36 k-points): 16 s on 4 vCPUs (Intel Xeon).", "r²SCAN single point (18 atoms, 324 k-points): 16 s on 16 vCPUs (Intel Xeon).", "r²SCAN relaxation (18 atoms, 175 k-points, 2 steps): 12 s on 16 vCPUs (Intel Xeon).", "r²SCAN DFPT electron–phonon coupling with its ground state, Boltzmann resistivity and Eliashberg equations (18 atoms, 6×6×6 k-mesh, 2×2×2 q-mesh, 14×14×14 fine k- and q-mesh): 23 min on 60 vCPUs (Intel Xeon).", "Together these used 23 vCPU-hours."]}}